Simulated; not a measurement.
{"series": "Loss of a proton from Pt(II) with 1 × sulfate, at a net charge of q", "what_changes": "the net charge q, by protons", "about": "These values are gathered from the members' own records, and the series may have further members that aren't given here. A pair of members is compared in the methods that have both. The methods disagree on it if two put it in opposite orders, each by more than any stated margin, and it's otherwise too close to tell if one is within that margin. Signs are counted likewise. A percentage is null where the mean size is within the margin. Agreement between methods doesn't show that they're right.", "quantities": [{"quantity": "pKa, with 12 outer waters", "methods_and_checks": ["Single points in def2-TZVPD and SMD water, with any CCSD(T) in a local approximation (DLPNO) and near its basis limit, on B3LYP-D4's structures and vibrations of the lowest forms that a learned potential proposed, at 25 °C. Any CCSD(T) has ωB97M-V's outer waters. All methods share their arrangements, which scatter by about 6 kJ/mol a solute, so small differences between members may be chance. Against 183 pKa values of complexes and oxoacids that were measured, or follow from measured constants, ωB97M-V's values with 12 outer waters were 1.6 powers of ten off on average (26% of their mean size), with a mean error of −0.3. The other methods' average misses were: PBE0-D3(BJ) 2.2, r²SCAN-D4 2.6, CCSD(T) 2.1 (on 81). Between like-charged cases that differ only in the ion or the ligand, the 1548 changes were off by 55% of their measured mean size, and 90% of the 1221 of a power of ten or more had the right sign. Within one oxidation state, the 563 changes were off by 80% of their measured mean size, and 85% of the 362 of a power of ten or more had the right sign. The check of ωB97M-V, whose marks were 2 powers of ten, 50% and 85%, was missed. "], "members": [{"member": "q = +1", "note": "[Pt(HSO₄)(H₂O)₃]⁺ ⇌ [Pt(SO₄)(H₂O)₃] + H⁺.", "ωB97M-V": -4.8, "PBE0-D3(BJ)": -5.2, "r²SCAN-D4": -5.1, "CCSD(T)": -4.9}, {"member": "q = 0", "note": "[Pt(SO₄)(H₂O)₃] ⇌ [Pt(SO₄)(OH)(H₂O)₂]⁻ + H⁺.", "ωB97M-V": 5.2, "PBE0-D3(BJ)": 4.4, "r²SCAN-D4": 3.2, "CCSD(T)": 5.2}], "agreement": {"margin": 0.5, "all methods": {"on_each_member's_sign": {"agree": 2, "disagree": 0}, "on_each_pair's_order": {"agree": 1, "disagree": 0}}, "PBE0-D3(BJ) against ωB97M-V": {"on_each_member's_sign": {"agree": 2, "disagree": 0}, "on_each_pair's_order": {"agree": 1, "disagree": 0}, "mean_difference": -0.6, "mean_absolute_difference_as_percent_of_the_mean_size": 12.0, "mean_absolute_difference_in_changes_between_members_as_percent_of_their_mean_size": 4.0}, "r²SCAN-D4 against ωB97M-V": {"on_each_member's_sign": {"agree": 2, "disagree": 0}, "on_each_pair's_order": {"agree": 1, "disagree": 0}, "mean_difference": -1.15, "mean_absolute_difference_as_percent_of_the_mean_size": 23.0, "mean_absolute_difference_in_changes_between_members_as_percent_of_their_mean_size": 17.0}, "CCSD(T) against ωB97M-V": {"on_each_member's_sign": {"agree": 2, "disagree": 0}, "on_each_pair's_order": {"agree": 1, "disagree": 0}, "mean_difference": -0.05, "mean_absolute_difference_as_percent_of_the_mean_size": 1.0, "mean_absolute_difference_in_changes_between_members_as_percent_of_their_mean_size": 1.0}}}, {"quantity": "pKa, with no outer waters", "methods_and_checks": ["Single points in def2-TZVPD and SMD water, with any CCSD(T) in a local approximation (DLPNO) and near its basis limit, on B3LYP-D4's structures and vibrations of the lowest forms that a learned potential proposed, at 25 °C. Each species' form was chosen by ωB97M-V, allowing for outer waters, and so needn't be its lowest without them, or in another method. Against 184 pKa values of complexes and oxoacids that were measured, or follow from measured constants, ωB97M-V's values with no outer waters were 3.7 powers of ten off on average (61% of their mean size), with a mean error of −1.6. The other methods' average misses were: PBE0-D3(BJ) 3.7, r²SCAN-D4 3.6, LC-ωPBE-D3(BJ) 3.8, CCSD(T) 4.3 (on 98). Between like-charged cases that differ only in the ion or the ligand, the 1583 changes were off by 91% of their measured mean size, and 87% of the 1256 of a power of ten or more had the right sign. Within one oxidation state, the 564 changes were off by 118% of their measured mean size, and 85% of the 363 of a power of ten or more had the right sign. The check of ωB97M-V, whose marks were 2 powers of ten, 50% and 85%, was missed. "], "members": [{"member": "q = +1", "note": "[Pt(HSO₄)(H₂O)₃]⁺ ⇌ [Pt(SO₄)(H₂O)₃] + H⁺.", "ωB97M-V": -8.2, "PBE0-D3(BJ)": -6.1, "r²SCAN-D4": -7.4, "LC-ωPBE-D3(BJ)": -5.8, "CCSD(T)": -6.6}, {"member": "q = 0", "note": "[Pt(SO₄)(H₂O)₃] ⇌ [Pt(SO₄)(OH)(H₂O)₂]⁻ + H⁺.", "ωB97M-V": 1.3, "PBE0-D3(BJ)": 3.6, "r²SCAN-D4": 1.9, "LC-ωPBE-D3(BJ)": 4.2, "CCSD(T)": 3.0}], "agreement": {"margin": 0.5, "all methods": {"on_each_member's_sign": {"agree": 2, "disagree": 0}, "on_each_pair's_order": {"agree": 1, "disagree": 0}}, "PBE0-D3(BJ) against ωB97M-V": {"on_each_member's_sign": {"agree": 2, "disagree": 0}, "on_each_pair's_order": {"agree": 1, "disagree": 0}, "mean_difference": 2.2, "mean_absolute_difference_as_percent_of_the_mean_size": 46.3, "mean_absolute_difference_in_changes_between_members_as_percent_of_their_mean_size": 2.1}, "r²SCAN-D4 against ωB97M-V": {"on_each_member's_sign": {"agree": 2, "disagree": 0}, "on_each_pair's_order": {"agree": 1, "disagree": 0}, "mean_difference": 0.7, "mean_absolute_difference_as_percent_of_the_mean_size": 14.7, "mean_absolute_difference_in_changes_between_members_as_percent_of_their_mean_size": 2.1}, "LC-ωPBE-D3(BJ) against ωB97M-V": {"on_each_member's_sign": {"agree": 2, "disagree": 0}, "on_each_pair's_order": {"agree": 1, "disagree": 0}, "mean_difference": 2.65, "mean_absolute_difference_as_percent_of_the_mean_size": 55.8, "mean_absolute_difference_in_changes_between_members_as_percent_of_their_mean_size": 5.3}, "CCSD(T) against ωB97M-V": {"on_each_member's_sign": {"agree": 2, "disagree": 0}, "on_each_pair's_order": {"agree": 1, "disagree": 0}, "mean_difference": 1.65, "mean_absolute_difference_as_percent_of_the_mean_size": 34.7, "mean_absolute_difference_in_changes_between_members_as_percent_of_their_mean_size": 1.1}}}]}